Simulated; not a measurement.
{"formula": "MgTa2Rh3", "space_group": "P4/mmm", "property": "Bader charges", "method": {"name": "r²SCAN, with Bader's analysis of the density", "program": "our DFT code", "known_error": "In our tests on over 100 crystals, our DFT code's and VASP's mean charges of an element differed by 0.01 e in the median, and by about 0.3 e at most, in perchlorates, where our DFT code's match a calculation with all the electrons."}, "notes": ["Sites are numbered by element in the order of the structure's list, and are given only where an element's atoms differ by 0.05 e or more.", "A Bader charge is not an oxidation state: in a salt it's usually smaller, and in an alloy it also counts how the atoms share the space.", "Our own script averages the atoms' charges, and gives any maximum of the density on a bond between two like atoms of a non-metal or metalloid to those atoms.", "Electrons between the atoms, as in an electride, count as an atom's unless the density has a maximum there.", "The values leave out spin–orbit coupling."], "values": {"mean_charges_e": {"Mg": 1.58, "Ta": 1.25, "Rh": -1.36}, "charges_of_unlike_sites_e": {"Rh1": -1.13, "Rh2": -1.47}, "mean_basin_volumes_Å3": {"Mg": 5.3, "Ta": 13.5, "Rh": 20.2}}, "structure": {"cell": {"a": 2.967, "c": 10.553}, "sites": [["Mg", "1a", 0, 0, 0], ["Ta", "2g", 0, 0, 0.3242], ["Rh", "1d", 0.5, 0.5, 0.5], ["Rh", "2h", 0.5, 0.5, 0.1662]], "relaxed_in": "r²SCAN", "starting_structure": "a calculated one from the Alexandria database"}, "ground_state": {"method": "r²SCAN", "program": "our DFT code", "energy_above_hull_meV_per_atom": 54, "magnetic_order": "none"}, "run_times": {"this_property": ["Our DFT code, r²SCAN single point with Bader charges (6 atoms, 972 k-points): 21 s on 4 vCPUs (AMD EPYC)."]}}